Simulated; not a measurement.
{"formula": "Pd2InTe3", "space_group": "P-3m1", "property": "optical response and colour of a metal", "method": {"name": "r²SCAN+rVV10", "program": "dft", "known_error": "In our tests on 21 metals, its reflectance near 633 nm missed the measured one by 4 percentage points in the median, but by 19 to 28 in copper, TiN and AuAl₂, and in an earlier test by 38 in VN."}, "notes": ["The spectrum is that of independent particles, without local fields or spin–orbit coupling. The free electrons' damping isn't calculated, but taken as 0.1 eV. The transitions between bands are smeared by 0.1 eV, and their lifetimes, which would smooth peaks and dips, are left out.", "A reflectance is a flat surface's at normal incidence, and the colour is that of its mirror reflection in daylight. They and ε are means over polarisations. The film is free-standing and has that mean ε, and the sunlight is AM1.5G. The sphere is far smaller than the wavelength, and a value for a range is a mean over photon energy.", "The lowest plasmon is taken as the first energy at which ε₁ rises through zero with an ε₂ under 2, or under 5 if that zero is sharp. The strongest peak of energy loss can lie far higher. Over 8 eV ε₁ often grazes zero, so the plasmon can be many eV wide, and another zero could have counted. Its energy hasn't been tested against measurement."], "values": {"unscreened_plasma_energy_of_free_electrons_eV": 3.53, "least_unscreened_plasma_energy_over_polarisations_eV": 3.04, "polarisation_of_plasmon_and_onset": "across c", "lowest_plasmon_eV": 16.26, "interband_onset_eV": null, "reflectance_percent": {"450 nm": 59, "550 nm": 65, "633 nm": 66, "650 nm": 66}, "permittivity_at_633_nm": {"ε1": -11, "ε2": 25}, "interband_ε2": {"0.5 eV": 60, "0.75 eV": 57, "1 eV": 49, "1.25 eV": 41, "1.5 eV": 34, "2 eV": 24, "3 eV": 10, "5 eV": 4.8}, "plasmonic_quality_−ε1/ε2_at_633_nm": 0.42, "colour_CIELAB": {"L*": 85, "a*": -2, "b*": 5, "C*": 5}, "sunlight_absorbed_by_an_opaque_piece_percent": 35, "daylight_through_a_10_nm_film_percent": 21, "width_of_hyperbolic_range_eV": 0.0, "absorption_of_a_small_sphere_in_water_um2_per_um3": {"400 to 700 nm": 17, "700 to 1350 nm": 3.8}, "mean_interband_ε2_from_800_to_2500_nm": 49}, "structure": {"cell": {"a": 7.983, "c": 5.331}, "sites": [["Pd", "1a", 0, 0, 0], ["Pd", "3e", 0.5, 0, 0], ["In", "2d", "1/3", "2/3", 0.3077], ["Te", "6i", 0.1709, 0.8291, 0.7444]], "relaxed_in": "r²SCAN+rVV10", "starting_structure": "a calculated one from the Open Quantum Materials Database"}, "ground_state": {"method": "r²SCAN+rVV10", "program": "dft", "energy_above_hull_meV_per_atom": 8, "magnetic_order": "none"}, "notes_on_the_results": {"notes": ["The free electrons' plasma energy is 3.53 eV (3.7 across c and 3.0 along c). The plasmon is given for light polarised across c, where the crystal conducts best. That polarisation's ε₁ first rises through zero at 0.52 eV, but with an ε₂ of 70 that is too damped to count as a plasmon. The lowest zero that is sharp, or has little loss, is the plasmon at 16.26 eV.", "For light polarised across c, the ε₂ of the transitions between bands is already over 1 at 0.3 eV, the lowest energy that is looked at, so no onset is given. A clear window, in which it stays under 1 just above the plasmon, is looked for only where the plasmon lies under 5 eV.", "At 633 nm, depending on the polarisation, it reflects 69% across c and 61% along c, a contrast of 8 points.", "The absorption of a small sphere of it in water has no strong, clear peak between 0.5 and 5 eV, but rises to 100 μm² per μm³ by 5 eV. The sphere's plasmon needs ε₁ near −3.5 and a small ε₂.", "From 0.73 eV to 0.99 eV, ε₁ is negative for one polarisation and positive for another, and that is the widest of several such stretches. But to count as hyperbolic it has to be larger in size than ε₂ in both, and no such range is 0.05 eV wide. Within that stretch it comes nearest at 0.93 eV, where ε is 3.6 + 57i across c and −2.8 + 46i along c."]}, "run_times": {"this_property": ["r²SCAN+rVV10 single point with independent-particle optics (12 atoms, 243 k-points, 200 bands, k·p interpolation between the k-points): 2.8 min on 4 vCPUs (AMD EPYC)."]}}